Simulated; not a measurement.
{"formula": "KNaSmTaO5", "space_group": "P4/nmm", "property": "point defect", "of": {"defect": "Mg on Sm's site"}, "method": {"name": "HSE06 supercell at one k-point, with the atoms held where r²SCAN left them after a search in PBEsol, and corrected for its size", "program": "VASP 6.6.1, with our DFT code for the band gap and the permittivities, and pydefect 0.10.1 for the correction"}, "notes": ["Charges from +1 to −1 were calculated, in a supercell of 72 atoms whose images lie 11.4 Å apart. There, at one mean-value k-point, away from Γ, VASP relaxed twelve defect structures with PBEsol, and then, with r²SCAN, the best at each charge that the defect held. A relaxation stops, often at its first step in the second functional, once it is predicted to gain under 4 meV more in the first or 8 meV in the second, and that gain is counted. One that runs out of steps may have up to 50 meV left. The size correction (after Kumagai and Oba) uses a static permittivity of 12.2 to 12.8 by axis.", "This Mg has no valence electron left to give once the defect's charge is −1, so at +1 the further holes are on the host's atoms. Only the nearest neighbours are listed, so longer bonds may be left out.", "In such a compound of Ta, HSE06's gap may be too wide as well as too narrow, and the levels' depths err with it.", "The remaining notes are on the crystal's structure and ground state.", "Sm is calculated as trivalent, with its 4f electrons held in the core, so their moment and levels are left out. Its PAW file is pslibrary's, regenerated with an added f projector that was set by agreement with VASP.", "Sm's empty 4f level may really lie below the conduction band, and narrow the gap.", "The gap in r²SCAN is usually too narrow, unless a real 4f level lies inside it.", "The ground state's values with spin–orbit coupling are our DFT code's without it, plus the changes that VASP finds in r²SCAN, since our DFT code can't add it with our PAW files that hold 4f electrons in the core."], "caution": "Some of these results are doubtful; see the notes after them.", "structure": {"origin_choice": 2, "cell": {"a": 5.691, "c": 8.226}, "sites": [["K", "2a", 0.75, 0.25, 0], ["Na", "2c", 0.25, 0.25, 0.2411], ["Sm", "2b", 0.75, 0.25, 0.5], ["Ta", "2c", 0.25, 0.25, 0.7407], ["O", "2c", 0.25, 0.25, 0.9649], ["O", "8j", 0.0187, 0.0187, 0.6693]], "relaxed_in": "r²SCAN", "starting_structure": "a calculated one from the Materials Project"}, "values": {"host_band_gap_eV": 5.08, "stable_charges": [1, -1], "transition_levels": [{"charges": "+1/-1", "above_valence_band_eV": 1.2, "below_conduction_band_eV": 3.87}]}, "ground_state": {"method": "r²SCAN", "program": "our DFT code", "energy_above_hull_meV_per_atom": 0, "magnetic_order_without_4f_moments": "none"}, "notes_on_the_results": {"notes": ["VASP then ran HSE06 on three of the defect's structures and on the perfect cell, with the atoms held. Those are the states that were stable in r²SCAN or might become so, and the hybrid hasn't tested any other charge. The valence-band top is the perfect cell's highest level, moved by r²SCAN's step from its k-point to the true top, and the gap of 5.1 eV is HSE06's by our DFT code. These values leave out spin–orbit coupling, which hardly changes the ground state's gap. The 4f electrons of Sm are held in the core, so any band edge, level or trapping that they would bring is left out.", "As the Fermi level rises through the gap, the defect's charge goes from +1 to −1. (+1/−1) lies 1.20 eV above the valence-band top and 3.87 eV below the conduction-band bottom. It takes more than one electron at once (negative U), and there the charge 0 lies 0.23 eV higher.", "Counting from the valence-band top, the study from r²SCAN's energies, in the same gap, has (+1/−1) at 1.03 eV.", "At a charge of −1, it has 5 O at 2.09 to 2.48 Å, where Sm had 8 O at 2.45 Å (of which 3 O are now 2.91 to 3.01 Å away). At a charge of +1, it has 6 O at 2.09 to 2.48 Å, where Sm had 8 O at 2.45 Å (of which 2 O are now 2.95 to 3.07 Å away), and lies 0.4 Å off the site, and one O atom has moved 1.3 Å off its site, and two O have formed a bond of 1.53 Å.", "At a charge of +1, HSE06 leaves a force of 0.8 eV/Å, net of any in the perfect cell, on an atom, so that state might gain up to some tenths of an eV by relaxing."], "on_the_method": {"known_error": "Only two deep acceptors' levels were checked, which were 0.06 and 0.13 eV deeper than measured."}}, "run_times": {"this_property": ["Our DFT code, r²SCAN single point (18 atoms, 36 k-points): 11 s on 4 vCPUs (Intel Xeon).", "Our DFT code, HSE06 single point (18 atoms, 32 k-points): 41 s on 16 vCPUs (Intel Xeon).", "Our DFT code, r²SCAN single point with band energies (18 atoms, 64 k-points, bands at 4 k-points): 17 s on 4 vCPUs (Intel Xeon).", "Our DFT code, r²SCAN DFPT Γ-point phonons, permittivity and Born charges with their ground state (18 atoms, 36 k-points): 3.5 min on 16 vCPUs (AMD EPYC).", "pydefect, finite-size charge corrections, 12 runs: 2 to 4 s each on 4 vCPUs, summing to 30 s.", "Its runs, timed or not, include those on the perfect crystal, and the semilocal search for the defect's structures."]}}